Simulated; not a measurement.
{"formula": "Fe4CoRh3", "space_group": "P4/mmm", "property": "magnetic ground state among collinear orders", "method": {"name": "r²SCAN", "program": "dft", "known_error": "On metals of V to Ni other than oxides and halides in our tests, it told rightly whether a magnet has a net moment or is an antiferromagnet in 82 of 96, made strong magnets' net moments 14% too large on average, and gave moments to 13 of 22 that have no magnetic order. Its competing phases and elements may have used any of our builds. Put on one zero, their energies agreed within 0.13 meV per atom in nine of ten, but about one magnetic run in fifty ended in another state."}, "notes": ["The moments are spins alone, and a site's is that within a sphere whose radius is about 0.4 of its atom's shortest bond.", "A label such as Fe1 counts that element's sites, in the structure's order.", "Moments that are too large can reverse the polarisation's sign, as they do in iron.", "r²SCAN puts the magnetic metals Cr, Fe and Co too low in energy beside many of their compounds, so one that has been made can seem unstable, most of all where that element is among its competing phases.", "In our tests r²SCAN made most magnetic metals' net moments too large, a few by over half. A weak moment can be several times too large, and even a large one may not be real."], "caution": "Some of these results are doubtful; see the notes after them.", "values": {"magnetic_order": "ferromagnetic", "kind_of_order_is_decided_in_this_method": true, "net_moment_μB_per_formula_unit": 17.97, "magnetisation_T": 2.03, "site_moments_μB": {"Fe1": 3.26, "Fe2": 3.42, "Co": 1.99, "Rh1": 1.1, "Rh2": 1.06}, "spin_polarisation_at_fermi_level_percent": -70, "list_of_orders": [{"order": "parallel spins", "energy_meV_per_magnetic_atom": 0}, {"order": "spins opposed in none of the Co–Fe1 pairs at 2.49 Å, none of the Fe1–Fe2 pairs at 3.05 Å and all of the Fe2–Fe2 pairs at 3.05 Å", "energy_meV_per_magnetic_atom": 40}, {"order": "spins opposed in none of the Co–Fe1 pairs at 2.49 Å, all of the Fe1–Fe2 pairs at 3.05 Å and none of the Fe2–Fe2 pairs at 3.05 Å", "energy_meV_per_magnetic_atom": 72}, {"order": "spins opposed in all of the Co–Fe1 pairs at 2.49 Å, all of the Fe1–Fe2 pairs at 3.05 Å and none of the Fe2–Fe2 pairs at 3.05 Å (0.6 μB on Co)", "energy_meV_per_magnetic_atom": 340}]}, "structure": {"cell": {"a": 2.952, "c": 11.85}, "sites": [["Fe", "2g", 0, 0, 0.1141], ["Fe", "2g", 0, 0, 0.3712], ["Co", "1c", 0.5, 0.5, 0], ["Rh", "1d", 0.5, 0.5, 0.5], ["Rh", "2h", 0.5, 0.5, 0.2437]], "relaxed_in": "r²SCAN", "starting_structure": "a calculated one from the Alexandria database"}, "ground_state": {"method": "r²SCAN", "program": "dft", "energy_above_hull_meV_per_atom": 10}, "notes_on_the_results": {"notes": ["By their coarse meshes of k-points, the list's energies can be several meV off.", "The polarisation is averaged over about 0.1 eV, and is negative since it favours the minority spin.", "This is the lowest state found from 27 collinear starts. The list's distances and energies, per Fe or Co atom, are from rougher runs with fewer k-points, on the structure relaxed from parallel spins. With the two compared states relaxed and with the full k-points, the best other state lies 39 meV per Fe or Co atom higher. The list leaves out further states, from +75 up.", "The ground state leaves out spin–orbit coupling, which is strong on Rh, and can change or remove the moments, and with them the order and any gap."]}}